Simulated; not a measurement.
{"material": "Ti₃SiC₂ on ZnTe(001)", "family": "semiconductors under one contact", "design": {"semiconductor": "ZnTe", "face": "(001)", "contact": "Ti3SiC2"}, "name": "Ti₃SiC₂ on ZnTe(001)", "semiconductor": "ZnTe", "semiconductor_face": "(001)", "contact": "Ti3SiC2", "contact_structure": "MAX phase", "contact_space_group": "P6_3/mmc", "spin": "none, so any magnetic order is left out", "terminating_element": null, "segregated_element": null, "method": "Periodic cells of alternating semiconductor and contact, each with two interfaces and its own orientation of the contact, which takes the strain. The learned potential PET-MAD chose each cell's endings and arrangement. Our DFT code then relaxed all but the semiconductor's middle in r²SCAN (PAW, 480 eV). A barrier joins r²SCAN's Fermi level to the bulk's HSE06 band edges through the electrostatic potential in that middle, with spin–orbit coupling in the valence edge. It and the interface energy are means of the cell's two interfaces. The interface energy is against the bulk semiconductor and the strained contact, whose strain energy is the learned potential's, at the chemical potentials given, and against the pure element for any added atoms. A relaxation has settled once its forces are under 0.12 eV/Å and the next step promises under 0.03 eV, or once they are under 0.35 eV/Å and two steps have gained under 0.03 eV.", "check_against_measurements": {"summary": "The calculated electron barriers were compared with 84 published values, for cleanly laid metals and a few silicides on 16 semiconductors, and their difference between two semiconductors under one contact was 0.42 eV off (root mean square), or 0.38 eV without two partly finished cases. Diamond, SiC, GaN and ZnO were then set aside, as their barriers had been 0.6 to 1.2 eV off in separate checks of changing the contact, and on the other eleven it was 0.30 eV off, against 0.58 eV for predicting none, with barriers that were 0.16 eV too low on average, and nearly 0.4 eV on ZnS, ZnTe and CdTe. The difference between two contacts on one III–V crystal was worse than predicting none, and so was that between two nitrides or other such compounds on Si or Ge. On Ge, counting a later comparison, six of the seven contacts that were calculated under 0.35 eV measure 0.49 to 0.60. The ordered alloys, InAs, GaSb, AlSb, AlP, BP, BAs, BeTe, CdSe, the polar faces of CdS, compound contacts on any of these but Si and Ge, hole barriers, interface energies and the effect of changing the face are unchecked.", "properties": {"electron barrier": {"bar": "missed, with an error in a change of 0.42 eV, against a bar of 0.40 and 1.50 for predicting no change, once two partly finished cases are counted", "least_change_taken_as_resolved": "0.45 eV"}}, "failed": {"a barrier's change between two contacts on one III–V crystal": "an error in a change of 0.22 eV, against a bar of 0.40 and 0.17 for predicting no change", "a barrier's change between two nitrides or other such compounds on Si or Ge": "an error in a change of 0.36 eV, against a bar of 0.40 and 0.26 for predicting no change"}}, "notes": ["a negative interface energy may mean that the two crystals gain by reacting, or may come from a free chemical potential's being put in the middle of its range. The barrier is that of the arrangements found, and another search could give a different one", "every interface is clean and at 0 K; the search lets the outer 3 to 4 Å of each crystal mix, which for a reactive metal can take up most or all of the contact, as that may be only 11 Å thick", "the search is short and can miss the lowest arrangement, and the barriers have no image lowering or band bending", "the k-mesh is shifted to leave out the zone's centre, so states at a band's very edge aren't sampled; a negative barrier means that the Fermi level lies in the band, and its size is rough", "VASP supplied the band edges' small steps from the k-mesh to the true extrema, and the spin–orbit shift"], "caution": "Some of these results are doubtful; see the notes after them.", "electron_barrier_eV": 0.92, "hole_barrier_eV": 1.04, "hse06_band_gap_eV": 1.96, "interface_energy_J_per_m2": -0.59, "values_are": "means over the cells", "cells_without_a_result": 0, "barrier_standard_error_eV": 0.33, "barrier_standard_error_is": "from these cells' scatter", "chemical_potentials_against_the_elements_eV": {"Zn": -0.57, "Te": -0.57, "Ti": -0.65, "Si": -1.95, "C": -0.97}, "cells": [{"contact_face": "(0001)", "contact_strains_percent": [-0.3, -4.1], "area_angstrom2": 93.5, "formula": "C48Si12Te47Ti72Zn39", "electron_barrier_eV": 1.26, "hole_barrier_eV": 0.7, "interface_energy_J_per_m2": -0.71, "rough_electron_barriers_at_the_semiconductors_upper_and_lower_faces_from_the_field_in_its_middle_eV": [1.37, 1.14], "k_mesh": [4, 2, 1], "largest_force_eV_per_angstrom": 0.119, "relaxation_settled": true, "thickest_mixed_layer_angstrom": 0.0, "contact_atoms": 132, "contact_atoms_over_3.6_angstrom_from_the_semiconductors": 98, "structure_from_the_learned_potential": {"lattice_angstrom": [[4.324, 4.324, 0.0], [-12.971, 8.647, 0.0], [0.814, 0.823, 42.724]], "species": ["Ti", "Ti", "Ti", "Ti", "Ti", "Ti", "Ti", "Ti", "Ti", "Ti", "Ti", "Ti", "C", "C", "C", "C", "C", "C", "C", "C", "C", "C", "C", "C", "Ti", "Ti", "Ti", "Ti", "Ti", "Ti", "Ti", "Ti", "Ti", "Ti", "Ti", "Ti", "Te", "Te", "Te", "Te", "Te", "Zn", "Te", "Zn", "Zn", "Zn", "Zn", "Te", "Te", "Te", "Te", "Te", "Zn", "Zn", "Zn", "Zn", "Zn", "Te", "Te", "Te", "Te", "Te", "Zn", "Zn", "Zn", "Zn", "Zn", "Te", "Te", "Te", "Te", "Te", "Zn", "Zn", "Zn", "Zn", "Zn", "Te", "Te", "Te", "Te", "Te", "Zn", "Zn", "Zn", "Zn", "Zn", "Te", "Te", "Te", "Te", "Te", "Zn", "Zn", "Zn", "Zn", "Zn", "Te", "Te", "Te", "Te", "Te", "Zn", "Zn", "Zn", "Zn", "Zn", "Te", "Te", "Te", "Te", "Te", "Zn", "Zn", "Zn", "Te", "Zn", "Te", "Te", "Te", "Te", "Te", "Ti", "Ti", "Ti", "Ti", "Ti", "Ti", "Ti", "Ti", "Ti", "Ti", "Ti", "Ti", "C", "C", "C", "C", "C", "C", "C", "C", "C", "C", "C", "C", "Ti", "Ti", "Ti", "Ti", "Ti", "Ti", "Ti", "Ti", "Ti", "Ti", "Ti", "Ti", "C", "C", "C", "C", "C", "C", "C", "C", "C", "C", "C", "C", "Ti", "Ti", "Ti", "Ti", "Ti", "Ti", "Ti", "Ti", "Ti", "Ti", "Ti", "Ti", "Si", "Si", "Si", "Si", "Si", "Si", "Si", "Si", "Si", "Si", "Si", "Si", "Ti", "Ti", "Ti", "Ti", "Ti", "Ti", "Ti", "Ti", "Ti", "Ti", "Ti", "Ti", "C", "C", "C", "C", "C", "C", "C", "C", "C", "C", "C", "C"], "cartesian_positions_angstrom": [[-7.473, 5.144, -17.702], [-5.308, 7.304, -17.702], [-6.05, 10.205, -17.682], [-8.211, 8.045, -17.681], [-4.604, 4.433, -17.647], [-1.003, 0.84, -17.611], [-2.438, 6.597, -17.645], [-8.92, 10.912, -17.631], [1.158, 2.998, -17.61], [0.444, 5.878, -17.613], [-11.083, 8.754, -17.624], [-1.715, 3.715, -17.601], [-6.98, 6.821, -16.441], [-4.828, 8.978, -16.441], [-1.977, 8.292, -16.378], [-4.121, 6.113, -16.357], [-0.507, 2.511, -16.307], [-8.431, 12.576, -16.301], [-9.874, 7.544, -16.323], [-10.585, 10.421, -16.292], [-7.716, 9.705, -16.316], [-3.403, 3.239, -16.282], [1.63, 4.696, -16.26], [-1.245, 5.401, -16.274], [-8.642, 6.315, -15.368], [-6.485, 8.481, -15.356], [2.87, 3.446, -15.27], [-0.789, 7.112, -15.256], [0.71, 1.274, -15.237], [-2.955, 4.942, -15.229], [-3.645, 7.807, -15.225], [-5.816, 5.631, -15.222], [-2.185, 2.044, -15.158], [-0.033, 4.191, -15.149], [-7.196, 11.353, -15.173], [-9.37, 9.194, -15.148], [-5.641, 9.823, -13.125], [-7.804, 7.623, -13.091], [0.239, 6.086, -12.989], [-9.081, 11.12, -12.976], [-4.111, 6.109, -12.958], [-2.045, 8.236, -12.942], [-0.184, 2.393, -12.893], [-11.033, 8.583, -12.913], [-2.217, 2.295, -11.121], [1.924, 2.324, -11.07], [-6.134, 6.617, -10.907], [-2.157, 8.527, -10.146], [-10.828, 8.582, -10.128], [-2.163, 4.567, -9.994], [-6.43, 8.875, -9.802], [2.111, 4.454, -9.708], [-4.291, 4.306, -8.503], [-8.615, 8.598, -8.436], [-4.28, 8.623, -8.381], [-12.889, 8.618, -8.402], [-0.182, 4.341, -8.312], [0.01, 2.14, -6.877], [-8.637, 6.478, -6.874], [-8.653, 10.784, -6.898], [-0.017, 6.53, -6.87], [-4.32, 6.449, -6.896], [-6.486, 10.809, -5.35], [-2.162, 6.486, -5.35], [-6.486, 6.486, -5.35], [2.162, 2.162, -5.35], [-2.162, 2.162, -5.35], [-10.809, 8.647, -3.822], [-2.162, 8.647, -3.822], [-6.486, 8.647, -3.822], [2.162, 4.324, -3.822], [-2.162, 4.324, -3.822], [-4.324, 8.647, -2.293], [0.0, 4.324, -2.293], [-4.324, 4.324, -2.293], [-8.647, 8.647, -2.293], [4.324, 4.324, -2.293], [-8.647, 6.486, -0.764], [0.0, 6.486, -0.764], [-4.324, 6.486, -0.764], [-8.647, 10.809, -0.764], [0.0, 2.162, -0.764], [-2.162, 6.486, 0.764], [2.162, 2.162, 0.764], [-2.162, 2.162, 0.764], [-6.486, 6.486, 0.764], [-6.486, 10.809, 0.764], [-2.162, 8.647, 2.293], [2.162, 4.324, 2.293], [-2.162, 4.324, 2.293], [-6.486, 8.647, 2.293], [-10.809, 8.647, 2.293], [0.0, 4.324, 3.822], [-8.647, 8.647, 3.822], [4.324, 4.324, 3.822], [-4.324, 4.324, 3.822], [-4.324, 8.647, 3.822], [0.0, 6.486, 5.35], [-8.647, 10.809, 5.35], [0.0, 2.162, 5.35], [-4.324, 6.486, 5.35], [-8.647, 6.486, 5.35], [2.147, 2.057, 6.842], [-6.512, 6.428, 6.897], [-6.502, 10.829, 6.957], [-2.156, 2.336, 6.863], [-2.145, 6.413, 6.858], [-6.166, 4.255, 8.303], [2.154, 4.356, 8.222], [-10.661, 8.662, 8.466], [-2.27, 4.375, 8.521], [-6.618, 8.593, 8.643], [-4.156, 8.291, 9.2], [-12.957, 8.699, 9.586], [0.015, 4.417, 9.668], [-0.015, 2.137, 11.378], [-7.327, 8.791, 11.391], [-9.363, 11.154, 11.444], [0.59, 6.507, 11.467], [-9.688, 6.76, 11.484], [-3.288, 6.849, 11.517], [-6.395, 5.757, 11.576], [-7.826, 7.152, 13.632], [-1.428, 2.812, 13.647], [1.569, 2.153, 13.637], [3.694, 4.268, 13.649], [-5.692, 9.329, 13.702], [-2.104, 5.787, 13.719], [-4.299, 3.582, 13.725], [-2.798, 8.594, 13.738], [-10.713, 7.875, 13.72], [0.742, 4.994, 13.721], [-4.957, 6.444, 13.757], [-8.549, 10.014, 13.731], [-2.603, 4.063, 14.732], [2.448, 5.482, 14.723], [-11.948, 9.12, 14.726], [0.283, 3.3, 14.752], [-4.01, 9.814, 14.788], [-6.882, 10.538, 14.788], [-6.175, 7.647, 14.806], [-9.058, 8.351, 14.79], [-0.411, 6.223, 14.815], [-9.756, 11.262, 14.81], [-5.471, 4.781, 14.854], [-3.279, 6.921, 14.885], [-0.186, 1.656, 16.062], [1.982, 3.814, 16.074], [-0.908, 4.519, 16.091], [-3.058, 2.372, 16.097], [-10.271, 9.586, 16.087], [-8.104, 11.756, 16.09], [-9.537, 6.696, 16.108], [-6.671, 5.985, 16.127], [-7.383, 8.854, 16.11], [-4.502, 8.143, 16.13], [-3.776, 5.246, 16.133], [-1.614, 7.416, 16.144], [-8.592, 10.07, 17.402], [-5.709, 9.346, 17.424], [-10.75, 7.907, 17.404], [-7.87, 7.186, 17.425], [-4.983, 6.459, 17.436], [-2.096, 5.728, 17.429], [0.78, 5.012, 17.395], [-2.824, 8.623, 17.441], [-4.254, 3.566, 17.428], [-1.379, 2.848, 17.395], [1.496, 2.137, 17.387], [3.659, 4.3, 17.389], [-9.802, 11.278, 18.52], [-6.922, 10.562, 18.531], [-11.964, 9.118, 18.517], [-9.083, 8.402, 18.534], [-6.194, 7.674, 18.552], [-3.302, 6.94, 18.557], [-0.416, 6.212, 18.541], [-4.035, 9.836, 18.553], [-5.463, 4.779, 18.554], [-2.576, 4.051, 18.541], [0.297, 3.34, 18.52], [2.456, 5.501, 18.52], [-10.322, 9.634, 20.59], [-7.433, 8.91, 20.586], [-8.157, 11.793, 20.591], [-9.599, 6.748, 20.586], [-6.684, 5.999, 20.586], [-3.779, 5.25, 20.594], [-0.906, 4.541, 20.602], [-4.526, 8.16, 20.587], [-1.614, 7.413, 20.595], [-3.069, 2.379, 20.602], [-0.212, 1.686, 20.597], [1.948, 3.846, 20.597], [-9.81, 11.283, 22.664], [-6.93, 10.565, 22.635], [-11.971, 9.122, 22.665], [-9.092, 8.404, 22.632], [-6.199, 7.671, 22.612], [-3.3, 6.935, 22.622], [-0.421, 6.216, 22.664], [-4.036, 9.834, 22.611], [-5.463, 4.774, 22.624], [-2.581, 4.057, 22.663], [0.29, 3.345, 22.675], [2.453, 5.506, 22.677], [-8.602, 10.07, 23.772], [-5.714, 9.347, 23.734], [-10.762, 7.91, 23.772], [-7.879, 7.186, 23.732], [-4.982, 6.453, 23.731], [-2.101, 5.733, 23.778], [0.777, 5.018, 23.806], [-2.821, 8.614, 23.73], [-4.262, 3.571, 23.777], [-1.385, 2.857, 23.806], [1.493, 2.14, 23.802], [3.656, 4.3, 23.8]]}, "structure_relaxed_in_r2scan": {"lattice_angstrom": [[4.324, 4.324, 0.0], [-12.971, 8.647, 0.0], [0.828, 0.825, 42.705]], "species": ["Ti", "Ti", "Ti", "Ti", "Ti", "Ti", "Ti", "Ti", "Ti", "Ti", "Ti", "Ti", "C", "C", "C", "C", "C", "C", "C", "C", "C", "C", "C", "C", "Ti", "Ti", "Ti", "Ti", "Ti", "Ti", "Ti", "Ti", "Ti", "Ti", "Ti", "Ti", "Te", "Te", "Te", "Te", "Te", "Zn", "Te", "Zn", "Zn", "Zn", "Zn", "Te", "Te", "Te", "Te", "Te", "Zn", "Zn", "Zn", "Zn", "Zn", "Te", "Te", "Te", "Te", "Te", "Zn", "Zn", "Zn", "Zn", "Zn", "Te", "Te", "Te", "Te", "Te", "Zn", "Zn", "Zn", "Zn", "Zn", "Te", "Te", "Te", "Te", "Te", "Zn", "Zn", "Zn", "Zn", "Zn", "Te", "Te", "Te", "Te", "Te", "Zn", "Zn", "Zn", "Zn", "Zn", "Te", "Te", "Te", "Te", "Te", "Zn", "Zn", "Zn", "Zn", "Zn", "Te", "Te", "Te", "Te", "Te", "Zn", "Zn", "Zn", "Te", "Zn", "Te", "Te", "Te", "Te", "Te", "Ti", "Ti", "Ti", "Ti", "Ti", "Ti", "Ti", "Ti", "Ti", "Ti", "Ti", "Ti", "C", "C", "C", "C", "C", "C", "C", "C", "C", "C", "C", "C", "Ti", "Ti", "Ti", "Ti", "Ti", "Ti", "Ti", "Ti", "Ti", "Ti", "Ti", "Ti", "C", "C", "C", "C", "C", "C", "C", "C", "C", "C", "C", "C", "Ti", "Ti", "Ti", "Ti", "Ti", "Ti", "Ti", "Ti", "Ti", "Ti", "Ti", "Ti", "Si", "Si", "Si", "Si", "Si", "Si", "Si", "Si", "Si", "Si", "Si", "Si", "Ti", "Ti", "Ti", "Ti", "Ti", "Ti", "Ti", "Ti", "Ti", "Ti", "Ti", "Ti", "C", "C", "C", "C", "C", "C", "C", "C", "C", "C", "C", "C"], "cartesian_positions_angstrom": [[-7.478, 5.148, -17.685], [-5.318, 7.307, -17.68], [-6.045, 10.198, -17.681], [-8.207, 8.035, -17.679], [-4.606, 4.436, -17.655], [-0.999, 0.837, -17.625], [-2.443, 6.595, -17.657], [-8.921, 10.91, -17.638], [1.156, 2.992, -17.625], [0.439, 5.88, -17.612], [-11.085, 8.75, -17.638], [-1.718, 3.712, -17.614], [-6.983, 6.821, -16.426], [-4.83, 8.974, -16.425], [-1.98, 8.297, -16.364], [-4.126, 6.114, -16.343], [-0.508, 2.504, -16.308], [-8.442, 12.582, -16.307], [-9.877, 7.543, -16.321], [-10.592, 10.428, -16.299], [-7.721, 9.708, -16.317], [-3.407, 3.24, -16.285], [1.624, 4.696, -16.257], [-1.252, 5.404, -16.274], [-8.654, 6.318, -15.342], [-6.499, 8.494, -15.329], [2.861, 3.454, -15.278], [-0.801, 7.12, -15.265], [0.697, 1.282, -15.244], [-2.948, 4.93, -15.223], [-3.638, 7.8, -15.243], [-5.818, 5.63, -15.225], [-2.188, 2.048, -15.177], [-0.045, 4.188, -15.175], [-7.213, 11.361, -15.191], [-9.379, 9.204, -15.18], [-5.681, 9.874, -13.158], [-7.786, 7.593, -13.12], [0.226, 6.095, -13.004], [-9.098, 11.098, -12.997], [-4.117, 6.135, -12.953], [-2.043, 8.218, -12.948], [-0.193, 2.393, -12.921], [-11.051, 8.605, -12.946], [-2.234, 2.284, -11.138], [1.932, 2.324, -11.081], [-6.151, 6.603, -10.927], [-2.156, 8.524, -10.14], [-10.825, 8.58, -10.132], [-2.165, 4.554, -9.983], [-6.408, 8.863, -9.804], [2.1, 4.448, -9.706], [-4.291, 4.299, -8.5], [-8.599, 8.598, -8.44], [-4.272, 8.614, -8.366], [-12.888, 8.619, -8.414], [-0.194, 4.324, -8.301], [0.01, 2.128, -6.868], [-8.636, 6.478, -6.874], [-8.651, 10.782, -6.901], [-0.018, 6.524, -6.865], [-4.318, 6.439, -6.888], [-6.486, 10.809, -5.35], [-2.162, 6.486, -5.35], [-6.486, 6.486, -5.35], [2.162, 2.162, -5.35], [-2.162, 2.162, -5.35], [-10.809, 8.647, -3.822], [-2.162, 8.647, -3.822], [-6.486, 8.647, -3.822], [2.162, 4.324, -3.822], [-2.162, 4.324, -3.822], [-4.324, 8.647, -2.293], [0.0, 4.324, -2.293], [-4.324, 4.324, -2.293], [-8.647, 8.647, -2.293], [4.324, 4.324, -2.293], [-8.647, 6.486, -0.764], [0.0, 6.486, -0.764], [-4.324, 6.486, -0.764], [-8.647, 10.809, -0.764], [0.0, 2.162, -0.764], [-2.162, 6.486, 0.764], [2.162, 2.162, 0.764], [-2.162, 2.162, 0.764], [-6.486, 6.486, 0.764], [-6.486, 10.809, 0.764], [-2.162, 8.647, 2.293], [2.162, 4.324, 2.293], [-2.162, 4.324, 2.293], [-6.486, 8.647, 2.293], [-10.809, 8.647, 2.293], [0.0, 4.324, 3.822], [-8.647, 8.647, 3.822], [4.324, 4.324, 3.822], [-4.324, 4.324, 3.822], [-4.324, 8.647, 3.822], [0.0, 6.486, 5.35], [-8.647, 10.809, 5.35], [0.0, 2.162, 5.35], [-4.324, 6.486, 5.35], [-8.647, 6.486, 5.35], [2.144, 2.054, 6.842], [-6.512, 6.424, 6.886], [-6.503, 10.837, 6.948], [-2.156, 2.344, 6.875], [-2.144, 6.414, 6.868], [-6.185, 4.269, 8.309], [2.118, 4.351, 8.234], [-10.672, 8.66, 8.461], [-2.292, 4.374, 8.537], [-6.651, 8.602, 8.634], [-4.19, 8.331, 9.181], [-12.975, 8.676, 9.57], [-0.012, 4.428, 9.716], [-0.046, 2.046, 11.417], [-7.377, 8.802, 11.42], [-9.414, 11.146, 11.462], [0.506, 6.516, 11.472], [-9.768, 6.765, 11.491], [-3.315, 6.898, 11.552], [-6.44, 5.849, 11.598], [-7.83, 7.156, 13.669], [-1.4, 2.841, 13.662], [1.564, 2.15, 13.679], [3.685, 4.272, 13.662], [-5.673, 9.325, 13.708], [-2.075, 5.754, 13.712], [-4.277, 3.573, 13.749], [-2.795, 8.607, 13.748], [-10.693, 7.894, 13.73], [0.752, 4.987, 13.717], [-4.949, 6.447, 13.778], [-8.547, 10.034, 13.734], [-2.596, 4.058, 14.747], [2.466, 5.497, 14.729], [-11.945, 9.116, 14.734], [0.302, 3.31, 14.769], [-4.007, 9.82, 14.797], [-6.864, 10.542, 14.785], [-6.169, 7.654, 14.808], [-9.051, 8.372, 14.797], [-0.399, 6.217, 14.82], [-9.747, 11.266, 14.812], [-5.454, 4.78, 14.849], [-3.258, 6.924, 14.863], [-0.172, 1.656, 16.077], [1.994, 3.813, 16.098], [-0.888, 4.523, 16.115], [-3.048, 2.368, 16.113], [-10.25, 9.588, 16.113], [-8.094, 11.753, 16.107], [-9.524, 6.698, 16.12], [-6.659, 5.983, 16.128], [-7.37, 8.854, 16.122], [-4.486, 8.142, 16.136], [-3.761, 5.252, 16.137], [-1.607, 7.414, 16.141], [-8.578, 10.07, 17.384], [-5.694, 9.346, 17.404], [-10.741, 7.91, 17.384], [-7.859, 7.186, 17.403], [-4.969, 6.458, 17.413], [-2.084, 5.728, 17.407], [0.794, 5.013, 17.381], [-2.809, 8.62, 17.415], [-4.245, 3.568, 17.408], [-1.37, 2.852, 17.379], [1.509, 2.138, 17.372], [3.672, 4.301, 17.373], [-9.786, 11.278, 18.516], [-6.906, 10.558, 18.523], [-11.948, 9.114, 18.511], [-9.068, 8.398, 18.527], [-6.181, 7.668, 18.529], [-3.289, 6.938, 18.54], [-0.406, 6.212, 18.534], [-4.016, 9.834, 18.533], [-5.45, 4.774, 18.534], [-2.566, 4.051, 18.531], [0.307, 3.339, 18.511], [2.473, 5.501, 18.51], [-10.293, 9.613, 20.584], [-7.412, 8.896, 20.574], [-8.126, 11.773, 20.587], [-9.575, 6.732, 20.576], [-6.662, 5.983, 20.579], [-3.778, 5.25, 20.594], [-0.898, 4.542, 20.594], [-4.5, 8.143, 20.577], [-1.6, 7.41, 20.595], [-3.067, 2.388, 20.592], [-0.21, 1.686, 20.593], [1.966, 3.841, 20.587], [-9.794, 11.277, 22.658], [-6.912, 10.557, 22.64], [-11.956, 9.118, 22.657], [-9.075, 8.397, 22.638], [-6.177, 7.663, 22.615], [-3.284, 6.931, 22.618], [-0.405, 6.215, 22.664], [-4.015, 9.824, 22.614], [-5.446, 4.768, 22.619], [-2.57, 4.053, 22.663], [0.303, 3.346, 22.671], [2.463, 5.506, 22.675], [-8.585, 10.068, 23.778], [-5.698, 9.343, 23.748], [-10.748, 7.906, 23.777], [-7.862, 7.183, 23.742], [-4.972, 6.456, 23.742], [-2.088, 5.734, 23.786], [0.789, 5.02, 23.815], [-2.81, 8.616, 23.744], [-4.252, 3.574, 23.786], [-1.374, 2.858, 23.812], [1.507, 2.139, 23.802], [3.666, 4.303, 23.798]]}}, {"contact_face": "(0001)", "contact_strains_percent": [3.4, -4.9], "area_angstrom2": 112.2, "formula": "C56Si14Te51Ti84Zn41", "electron_barrier_eV": 0.59, "hole_barrier_eV": 1.37, "interface_energy_J_per_m2": -0.46, "rough_electron_barriers_at_the_semiconductors_upper_and_lower_faces_from_the_field_in_its_middle_eV": [0.99, 0.2], "depth_of_the_deepest_atom_whose_bonding_differs_from_the_bulks_angstrom": 3.4, "k_mesh": [4, 2, 1], "largest_force_eV_per_angstrom": 0.017, "relaxation_settled": true, "thickest_mixed_layer_angstrom": 0.0, "contact_atoms": 154, "contact_atoms_over_3.6_angstrom_from_the_semiconductors": 114, "structure_from_the_learned_potential": {"lattice_angstrom": [[4.324, 4.324, 0.0], [-12.971, 12.971, 0.0], [0.729, -3.076, 40.124]], "species": ["Ti", "Ti", "Ti", "Ti", "Ti", "Ti", "Ti", "Ti", "Ti", "Ti", "Ti", "Ti", "Ti", "Ti", "C", "C", "C", "C", "C", "C", "C", "C", "C", "C", "C", "C", "C", "C", "Ti", "Ti", "Ti", "Ti", "Ti", "Ti", "Ti", "Ti", "Ti", "Ti", "Ti", "Ti", "Ti", "Ti", "Te", "Te", "Te", "Te", "Te", "Te", "Te", "Te", "Zn", "Zn", "Zn", "Zn", "Zn", "Zn", "Te", "Te", "Te", "Te", "Te", "Te", "Zn", "Zn", "Zn", "Zn", "Zn", "Zn", "Te", "Te", "Te", "Te", "Te", "Te", "Zn", "Zn", "Zn", "Zn", "Zn", "Zn", "Te", "Te", "Te", "Te", "Te", "Te", "Zn", "Zn", "Zn", "Zn", "Zn", "Zn", "Te", "Te", "Te", "Te", "Te", "Te", "Zn", "Zn", "Zn", "Zn", "Zn", "Zn", "Te", "Te", "Te", "Te", "Te", "Te", "Zn", "Zn", "Zn", "Zn", "Zn", "Zn", "Te", "Te", "Te", "Te", "Te", "Te", "Zn", "Zn", "Zn", "Zn", "Zn", "Te", "Te", "Te", "Te", "Te", "Te", "Te", "Ti", "Ti", "Ti", "Ti", "Ti", "Ti", "Ti", "Ti", "Ti", "Ti", "Ti", "Ti", "Ti", "Ti", "C", "C", "C", "C", "C", "C", "C", "C", "C", "C", "C", "C", "C", "C", "Ti", "Ti", "Ti", "Ti", "Ti", "Ti", "Ti", "Ti", "Ti", "Ti", "Ti", "Ti", "Ti", "Ti", "C", "C", "C", "C", "C", "C", "C", "C", "C", "C", "C", "C", "C", "C", "Ti", "Ti", "Ti", "Ti", "Ti", "Ti", "Ti", "Ti", "Ti", "Ti", "Ti", "Ti", "Ti", "Ti", "Si", "Si", "Si", "Si", "Si", "Si", "Si", "Si", "Si", "Si", "Si", "Si", "Si", "Si", "Ti", "Ti", "Ti", "Ti", "Ti", "Ti", "Ti", "Ti", "Ti", "Ti", "Ti", "Ti", "Ti", "Ti", "C", "C", "C", "C", "C", "C", "C", "C", "C", "C", "C", "C", "C", "C"], "cartesian_positions_angstrom": [[-2.083, 9.83, -15.066], [-3.606, 4.557, -15.056], [-4.236, 7.677, -15.056], [-1.451, 6.72, -15.042], [-0.215, 0.55, -15.022], [1.937, 2.703, -15.022], [-7.016, 8.607, -15.027], [-4.853, 10.762, -15.025], [1.321, 5.799, -15.026], [-0.839, 3.638, -15.024], [-5.475, 13.865, -14.986], [-7.647, 11.688, -14.985], [-10.406, 12.6, -14.97], [-8.243, 14.763, -14.969], [-3.721, 9.426, -13.779], [2.445, 4.436, -13.761], [-0.962, 8.466, -13.76], [-3.105, 6.305, -13.74], [-5.896, 7.282, -13.733], [0.268, 2.3, -13.711], [-7.124, 13.427, -13.683], [-2.486, 3.224, -13.704], [-4.343, 12.51, -13.694], [-0.322, 5.386, -13.686], [-6.5, 10.339, -13.674], [-12.063, 12.195, -13.651], [-9.908, 14.345, -13.634], [-9.287, 11.279, -13.595], [-4.794, 5.889, -12.784], [-6.013, 12.084, -12.668], [-2.63, 8.04, -12.673], [-9.441, 16.119, -12.661], [0.144, 7.174, -12.655], [-11.589, 13.929, -12.633], [-1.4, 1.831, -12.647], [0.785, 4.017, -12.641], [-5.343, 8.986, -12.642], [-8.142, 9.876, -12.632], [-3.212, 11.168, -12.635], [-1.98, 4.946, -12.593], [-8.775, 13.013, -12.545], [-6.63, 15.159, -12.518], [-3.928, 4.92, -10.507], [-0.827, 3.282, -10.519], [-3.544, 9.487, -10.521], [-1.424, 6.747, -10.418], [-7.035, 8.703, -10.308], [-10.672, 12.74, -10.273], [2.601, 4.176, -10.256], [-6.682, 13.213, -10.247], [-8.671, 12.971, -8.479], [-12.719, 12.914, -8.475], [-4.652, 13.026, -8.458], [0.57, 4.153, -8.454], [-4.936, 8.775, -8.451], [-4.252, 4.308, -8.019], [-8.664, 10.83, -6.948], [-8.642, 15.116, -6.944], [-4.361, 6.635, -6.919], [-4.404, 10.868, -6.929], [0.068, 2.088, -6.914], [0.058, 6.328, -6.928], [-2.162, 10.809, -5.35], [-6.486, 10.809, -5.35], [2.162, 6.486, -5.35], [-2.162, 6.486, -5.35], [-6.486, 15.133, -5.35], [2.162, 2.162, -5.35], [-6.486, 8.647, -3.822], [-6.486, 12.971, -3.822], [-2.162, 4.324, -3.822], [-2.162, 8.647, -3.822], [-10.809, 12.971, -3.822], [2.162, 4.324, -3.822], [0.0, 8.647, -2.293], [-4.324, 8.647, -2.293], [4.324, 4.324, -2.293], [0.0, 4.324, -2.293], [-4.324, 12.971, -2.293], [-8.647, 12.971, -2.293], [-4.324, 6.486, -0.764], [-4.324, 10.809, -0.764], [0.0, 2.162, -0.764], [0.0, 6.486, -0.764], [-8.647, 10.809, -0.764], [-8.647, 15.133, -0.764], [2.162, 6.486, 0.764], [-2.162, 6.486, 0.764], [-6.486, 15.133, 0.764], [2.162, 2.162, 0.764], [-2.162, 10.809, 0.764], [-6.486, 10.809, 0.764], [-2.162, 4.324, 2.293], [-2.162, 8.647, 2.293], [-10.809, 12.971, 2.293], [2.162, 4.324, 2.293], [-6.486, 8.647, 2.293], [-6.486, 12.971, 2.293], [4.324, 4.324, 3.822], [0.0, 4.324, 3.822], [-4.324, 12.971, 3.822], [-8.647, 12.971, 3.822], [0.0, 8.647, 3.822], [-4.324, 8.647, 3.822], [0.0, 2.162, 5.35], [0.0, 6.486, 5.35], [-8.647, 10.809, 5.35], [-8.647, 15.133, 5.35], [-4.324, 6.486, 5.35], [-4.324, 10.809, 5.35], [-6.485, 15.129, 6.824], [2.162, 2.157, 6.802], [-2.174, 10.661, 6.892], [-6.484, 10.802, 6.805], [2.17, 6.645, 6.904], [-2.16, 6.481, 7.006], [2.332, 4.298, 8.305], [-6.641, 8.666, 8.317], [-6.514, 12.965, 8.357], [-10.771, 12.968, 8.358], [-2.132, 8.664, 8.572], [-2.186, 4.312, 8.604], [0.137, 4.162, 9.684], [-4.438, 8.749, 9.69], [-8.643, 12.967, 9.83], [-8.722, 8.724, 9.878], [-12.89, 12.906, 9.883], [0.54, 2.066, 11.512], [-8.915, 10.912, 11.504], [-4.776, 10.895, 11.533], [-8.324, 15.02, 11.524], [-5.485, 7.104, 11.651], [1.388, 5.802, 11.66], [-1.871, 6.609, 11.75], [-10.817, 10.862, 13.74], [-8.681, 13.012, 13.767], [-3.064, 11.171, 13.8], [-1.274, 1.89, 13.808], [0.243, 7.086, 13.829], [-5.265, 8.988, 13.818], [0.89, 4.038, 13.824], [-5.876, 12.041, 13.834], [-11.488, 13.981, 13.868], [-9.313, 16.088, 13.86], [-4.63, 5.933, 13.903], [-2.496, 8.034, 13.919], [-1.918, 5.0, 13.928], [-8.056, 9.938, 13.891], [-7.011, 13.448, 14.811], [-11.956, 12.2, 14.85], [-3.614, 9.45, 14.882], [-4.222, 12.501, 14.871], [-2.393, 3.216, 14.9], [-0.833, 8.497, 14.91], [-9.79, 14.36, 14.874], [2.545, 4.488, 14.89], [-0.224, 5.389, 14.922], [-6.381, 10.351, 14.895], [-9.168, 11.276, 14.906], [0.392, 2.303, 14.951], [-5.756, 7.257, 14.966], [-2.992, 6.336, 15.01], [-10.294, 12.607, 16.18], [-8.129, 14.771, 16.182], [-5.368, 13.852, 16.19], [1.435, 5.814, 16.222], [-4.731, 10.773, 16.21], [-7.517, 11.708, 16.196], [-0.728, 3.642, 16.227], [-6.894, 8.602, 16.213], [-1.964, 9.843, 16.234], [-0.114, 0.559, 16.215], [-3.51, 4.567, 16.252], [2.053, 2.73, 16.223], [-4.124, 7.689, 16.256], [-1.333, 6.747, 16.266], [0.316, 7.155, 17.541], [-1.85, 4.992, 17.541], [-4.635, 5.93, 17.542], [-3.087, 11.188, 17.521], [-2.467, 8.094, 17.544], [-5.251, 9.029, 17.524], [-8.03, 9.949, 17.496], [-10.805, 10.864, 17.488], [-5.863, 12.11, 17.499], [-8.642, 13.028, 17.491], [-11.421, 13.944, 17.504], [-1.233, 1.898, 17.52], [-9.256, 16.104, 17.503], [0.93, 4.061, 17.521], [-0.81, 8.516, 18.649], [-2.973, 6.35, 18.649], [-5.756, 7.288, 18.64], [-4.209, 12.541, 18.614], [-3.594, 9.454, 18.636], [-6.374, 10.378, 18.614], [-9.146, 11.29, 18.603], [-11.919, 12.206, 18.607], [-6.984, 13.454, 18.605], [-9.759, 14.367, 18.608], [0.432, 2.316, 18.625], [-2.346, 3.251, 18.642], [2.594, 4.479, 18.622], [-0.186, 5.411, 18.639], [-3.442, 4.637, 20.666], [-1.279, 6.801, 20.664], [-4.08, 7.756, 20.67], [-6.866, 8.686, 20.671], [-1.921, 9.914, 20.671], [-4.708, 10.845, 20.671], [-7.468, 11.742, 20.664], [-10.234, 12.645, 20.658], [-9.628, 9.583, 20.664], [-8.073, 14.81, 20.658], [2.124, 2.758, 20.656], [-0.65, 3.69, 20.66], [-0.039, 0.595, 20.656], [1.511, 5.852, 20.659], [-0.817, 8.522, 22.683], [-2.98, 6.36, 22.675], [-5.764, 7.3, 22.704], [-4.215, 12.54, 22.725], [-3.604, 9.46, 22.706], [-6.376, 10.377, 22.726], [-9.145, 11.286, 22.717], [-11.925, 12.2, 22.697], [-6.984, 13.447, 22.716], [-9.763, 14.362, 22.697], [0.431, 2.318, 22.684], [-2.352, 3.256, 22.678], [2.592, 4.479, 22.686], [-0.191, 5.417, 22.676], [0.312, 7.161, 23.779], [-1.853, 4.999, 23.78], [-4.638, 5.942, 23.792], [-3.094, 11.195, 23.824], [-2.478, 8.104, 23.792], [-5.26, 9.033, 23.828], [-8.032, 9.947, 23.844], [-10.802, 10.855, 23.822], [-5.869, 12.111, 23.844], [-8.643, 13.019, 23.822], [-11.426, 13.94, 23.804], [-1.23, 1.9, 23.791], [-9.263, 16.104, 23.804], [0.93, 4.061, 23.79]]}, "structure_relaxed_in_r2scan": {"lattice_angstrom": [[4.324, 4.324, 0.0], [-12.971, 12.971, 0.0], [0.754, -3.051, 40.079]], "species": ["Ti", "Ti", "Ti", "Ti", "Ti", "Ti", "Ti", "Ti", "Ti", "Ti", "Ti", "Ti", "Ti", "Ti", "C", "C", "C", "C", "C", "C", "C", "C", "C", "C", "C", "C", "C", "C", "Ti", "Ti", "Ti", "Ti", "Ti", "Ti", "Ti", "Ti", "Ti", "Ti", "Ti", "Ti", "Ti", "Ti", "Te", "Te", "Te", "Te", "Te", "Te", "Te", "Te", "Zn", "Zn", "Zn", "Zn", "Zn", "Zn", "Te", "Te", "Te", "Te", "Te", "Te", "Zn", "Zn", "Zn", "Zn", "Zn", "Zn", "Te", "Te", "Te", "Te", "Te", "Te", "Zn", "Zn", "Zn", "Zn", "Zn", "Zn", "Te", "Te", "Te", "Te", "Te", "Te", "Zn", "Zn", "Zn", "Zn", "Zn", "Zn", "Te", "Te", "Te", "Te", "Te", "Te", "Zn", "Zn", "Zn", "Zn", "Zn", "Zn", "Te", "Te", "Te", "Te", "Te", "Te", "Zn", "Zn", "Zn", "Zn", "Zn", "Zn", "Te", "Te", "Te", "Te", "Te", "Te", "Zn", "Zn", "Zn", "Zn", "Zn", "Te", "Te", "Te", "Te", "Te", "Te", "Te", "Ti", "Ti", "Ti", "Ti", "Ti", "Ti", "Ti", "Ti", "Ti", "Ti", "Ti", "Ti", "Ti", "Ti", "C", "C", "C", "C", "C", "C", "C", "C", "C", "C", "C", "C", "C", "C", "Ti", "Ti", "Ti", "Ti", "Ti", "Ti", "Ti", "Ti", "Ti", "Ti", "Ti", "Ti", "Ti", "Ti", "C", "C", "C", "C", "C", "C", "C", "C", "C", "C", "C", "C", "C", "C", "Ti", "Ti", "Ti", "Ti", "Ti", "Ti", "Ti", "Ti", "Ti", "Ti", "Ti", "Ti", "Ti", "Ti", "Si", "Si", "Si", "Si", "Si", "Si", "Si", "Si", "Si", "Si", "Si", "Si", "Si", "Si", "Ti", "Ti", "Ti", "Ti", "Ti", "Ti", "Ti", "Ti", "Ti", "Ti", "Ti", "Ti", "Ti", "Ti", "C", "C", "C", "C", "C", "C", "C", "C", "C", "C", "C", "C", "C", "C"], "cartesian_positions_angstrom": [[-2.124, 9.776, -15.04], [-3.635, 4.512, -15.036], [-4.264, 7.627, -15.038], [-1.475, 6.664, -15.023], [-0.255, 0.489, -15.0], [1.899, 2.656, -14.997], [-7.045, 8.553, -14.987], [-4.875, 10.711, -14.995], [1.281, 5.747, -15.002], [-0.877, 3.589, -14.994], [-5.507, 13.807, -14.97], [-7.673, 11.641, -14.972], [-10.439, 12.551, -14.95], [-8.275, 14.714, -14.957], [-3.736, 9.372, -13.724], [2.418, 4.38, -13.711], [-0.977, 8.428, -13.724], [-3.138, 6.263, -13.728], [-5.924, 7.237, -13.701], [0.238, 2.262, -13.672], [-7.146, 13.385, -13.645], [-2.506, 3.181, -13.687], [-4.369, 12.476, -13.652], [-0.357, 5.337, -13.676], [-6.531, 10.293, -13.65], [-12.093, 12.149, -13.627], [-9.942, 14.291, -13.627], [-9.31, 11.243, -13.559], [-4.819, 5.867, -12.764], [-6.046, 12.042, -12.635], [-2.638, 7.969, -12.656], [-9.454, 16.043, -12.627], [0.133, 7.137, -12.62], [-11.616, 13.885, -12.611], [-1.431, 1.779, -12.632], [0.75, 3.997, -12.617], [-5.37, 8.954, -12.616], [-8.174, 9.855, -12.597], [-3.246, 11.136, -12.586], [-2.029, 4.923, -12.561], [-8.791, 12.987, -12.521], [-6.667, 15.135, -12.51], [-4.038, 5.01, -10.488], [-0.932, 3.224, -10.49], [-3.516, 9.377, -10.513], [-1.235, 6.6, -10.422], [-7.045, 8.632, -10.32], [-10.722, 12.728, -10.254], [2.617, 4.098, -10.232], [-6.649, 13.204, -10.23], [-8.683, 12.993, -8.554], [-12.736, 12.955, -8.459], [-4.648, 13.046, -8.46], [0.59, 4.123, -8.505], [-4.98, 8.756, -8.452], [-4.254, 4.317, -8.025], [-8.66, 10.854, -6.936], [-8.644, 15.114, -6.929], [-4.357, 6.629, -6.881], [-4.4, 10.868, -6.918], [0.058, 2.114, -6.867], [0.065, 6.329, -6.924], [-2.162, 10.809, -5.35], [-6.486, 10.809, -5.35], [2.162, 6.486, -5.35], [-2.162, 6.486, -5.35], [-6.486, 15.133, -5.35], [2.162, 2.162, -5.35], [-6.486, 8.647, -3.822], [-6.486, 12.971, -3.822], [-2.162, 4.324, -3.822], [-2.162, 8.647, -3.822], [-10.809, 12.971, -3.822], [2.162, 4.324, -3.822], [0.0, 8.647, -2.293], [-4.324, 8.647, -2.293], [4.324, 4.324, -2.293], [0.0, 4.324, -2.293], [-4.324, 12.971, -2.293], [-8.647, 12.971, -2.293], [-4.324, 6.486, -0.764], [-4.324, 10.809, -0.764], [0.0, 2.162, -0.764], [0.0, 6.486, -0.764], [-8.647, 10.809, -0.764], [-8.647, 15.133, -0.764], [2.162, 6.486, 0.764], [-2.162, 6.486, 0.764], [-6.486, 15.133, 0.764], [2.162, 2.162, 0.764], [-2.162, 10.809, 0.764], [-6.486, 10.809, 0.764], [-2.162, 4.324, 2.293], [-2.162, 8.647, 2.293], [-10.809, 12.971, 2.293], [2.162, 4.324, 2.293], [-6.486, 8.647, 2.293], [-6.486, 12.971, 2.293], [4.324, 4.324, 3.822], [0.0, 4.324, 3.822], [-4.324, 12.971, 3.822], [-8.647, 12.971, 3.822], [0.0, 8.647, 3.822], [-4.324, 8.647, 3.822], [0.0, 2.162, 5.35], [0.0, 6.486, 5.35], [-8.647, 10.809, 5.35], [-8.647, 15.133, 5.35], [-4.324, 6.486, 5.35], [-4.324, 10.809, 5.35], [-6.484, 15.147, 6.86], [2.162, 2.168, 6.832], [-2.171, 10.667, 6.904], [-6.484, 10.836, 6.836], [2.172, 6.656, 6.908], [-2.16, 6.496, 7.019], [2.312, 4.326, 8.308], [-6.622, 8.681, 8.314], [-6.473, 12.991, 8.389], [-10.793, 12.99, 8.379], [-2.093, 8.674, 8.57], [-2.208, 4.33, 8.578], [0.115, 4.203, 9.716], [-4.409, 8.796, 9.695], [-8.633, 13.016, 9.842], [-8.669, 8.773, 9.972], [-12.922, 12.944, 9.954], [0.493, 2.143, 11.524], [-8.897, 10.988, 11.517], [-4.76, 10.901, 11.527], [-8.359, 15.054, 11.508], [-5.508, 7.2, 11.663], [1.316, 5.877, 11.652], [-2.03, 6.506, 11.73], [-10.822, 10.844, 13.754], [-8.69, 12.993, 13.761], [-3.065, 11.156, 13.81], [-1.278, 1.879, 13.814], [0.229, 7.092, 13.84], [-5.273, 8.984, 13.813], [0.874, 4.034, 13.802], [-5.891, 12.043, 13.819], [-11.479, 13.942, 13.833], [-9.312, 16.082, 13.854], [-4.622, 5.881, 13.862], [-2.498, 8.01, 13.89], [-1.918, 4.946, 13.903], [-8.072, 9.907, 13.862], [-7.017, 13.43, 14.797], [-11.961, 12.181, 14.843], [-3.613, 9.427, 14.86], [-4.231, 12.476, 14.858], [-2.405, 3.191, 14.899], [-0.853, 8.48, 14.903], [-9.793, 14.347, 14.856], [2.536, 4.466, 14.867], [-0.233, 5.374, 14.908], [-6.391, 10.339, 14.869], [-9.168, 11.253, 14.88], [0.397, 2.279, 14.912], [-5.745, 7.236, 14.927], [-2.996, 6.305, 14.979], [-10.301, 12.586, 16.176], [-8.14, 14.747, 16.177], [-5.373, 13.831, 16.194], [1.418, 5.783, 16.209], [-4.737, 10.745, 16.193], [-7.53, 11.671, 16.191], [-0.739, 3.614, 16.22], [-6.9, 8.58, 16.21], [-1.966, 9.819, 16.226], [-0.123, 0.544, 16.209], [-3.523, 4.543, 16.252], [2.038, 2.701, 16.208], [-4.135, 7.655, 16.237], [-1.356, 6.713, 16.255], [0.295, 7.126, 17.509], [-1.866, 4.962, 17.512], [-4.646, 5.902, 17.505], [-3.099, 11.161, 17.478], [-2.485, 8.067, 17.51], [-5.26, 9.0, 17.487], [-8.037, 9.92, 17.462], [-10.817, 10.836, 17.449], [-5.878, 12.085, 17.461], [-8.654, 13.001, 17.452], [-11.434, 13.916, 17.469], [-1.246, 1.87, 17.483], [-9.272, 16.079, 17.468], [0.914, 4.031, 17.484], [-0.826, 8.486, 18.616], [-2.991, 6.318, 18.628], [-5.769, 7.258, 18.607], [-4.222, 12.506, 18.581], [-3.606, 9.42, 18.6], [-6.385, 10.347, 18.583], [-9.159, 11.264, 18.576], [-11.932, 12.172, 18.571], [-6.996, 13.422, 18.57], [-9.772, 14.333, 18.576], [0.418, 2.285, 18.595], [-2.364, 3.216, 18.602], [2.579, 4.445, 18.586], [-0.202, 5.38, 18.607], [-3.481, 4.583, 20.653], [-1.289, 6.787, 20.646], [-4.076, 7.716, 20.657], [-6.873, 8.625, 20.653], [-1.927, 9.864, 20.657], [-4.7, 10.817, 20.656], [-7.466, 11.707, 20.65], [-10.248, 12.594, 20.646], [-9.657, 9.535, 20.644], [-8.084, 14.778, 20.645], [2.128, 2.719, 20.64], [-0.66, 3.634, 20.642], [-0.057, 0.542, 20.638], [1.503, 5.818, 20.646], [-0.83, 8.491, 22.689], [-2.992, 6.33, 22.673], [-5.769, 7.261, 22.711], [-4.224, 12.508, 22.726], [-3.61, 9.426, 22.715], [-6.386, 10.347, 22.719], [-9.156, 11.248, 22.716], [-11.935, 12.165, 22.696], [-6.995, 13.413, 22.719], [-9.771, 14.324, 22.691], [0.42, 2.279, 22.679], [-2.36, 3.223, 22.678], [2.585, 4.443, 22.684], [-0.202, 5.383, 22.674], [0.301, 7.136, 23.781], [-1.86, 4.971, 23.777], [-4.647, 5.915, 23.805], [-3.103, 11.172, 23.832], [-2.487, 8.074, 23.805], [-5.263, 9.002, 23.835], [-8.038, 9.919, 23.85], [-10.815, 10.83, 23.824], [-5.877, 12.082, 23.853], [-8.656, 12.99, 23.823], [-11.436, 13.914, 23.805], [-1.239, 1.872, 23.797], [-9.275, 16.076, 23.812], [0.923, 4.033, 23.791]]}}], "notes_on_the_results": {"notes": ["in cells 1 and 2 the two interfaces together are rich in the semiconductor's anions, as the search could choose among a face's endings and add atoms; a real contact with fewer to draw on could have another barrier", "the chemical potentials given are in the middle of the range that the two crystals allow; the search could add or remove atoms at those, as if from a reservoir, and the interface energy includes what that gained; had the two crystals been their only source, with pure elements left over, the same cells would give about 1.8 J/m², or less if those elements reacted in turn", "the calculated gap is 0.2 to 0.4 eV narrower than the measured one"]}, "run_times": ["structure search with the learned potential PET-MAD, 3 runs (218 to 346 atoms): 1,856 to 2,075 s each on 16 vCPUs (AMD EPYC).", "r²SCAN relaxation in our DFT code, 2 runs (218 to 246 atoms): 588 to 936 s each on 60 vCPUs (AMD EPYC).", "r²SCAN single point in our DFT code (218 atoms): 431 s on 60 vCPUs (AMD EPYC).", "r²SCAN single point in our DFT code (246 atoms): 212 s on 60 vCPUs (AMD EPYC)."]}